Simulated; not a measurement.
{"formula": "FeTc3O12", "space_group": "R3c", "property": "Bader charges", "method": {"name": "r²SCAN, with Bader's analysis of the density", "program": "our DFT code", "known_error": "In our tests on over 100 crystals, our DFT code's and VASP's mean charges of an element differed by 0.01 e in the median, and by about 0.3 e at most, in perchlorates, where our DFT code's match a calculation with all the electrons."}, "notes": ["Sites are numbered by element in the order of the structure's list, and are given only where an element's atoms differ by 0.05 e or more.", "A Bader charge is not an oxidation state: in a salt it's usually smaller, and in an alloy it also counts how the atoms share the space.", "Our own script averages the atoms' charges, and gives any maximum of the density on a bond between two like atoms of a non-metal or metalloid to those atoms.", "The remaining notes are on the crystal's structure and ground state.", "r²SCAN can choose the wrong magnetic order, or give one to a crystal that really has none."], "caution": "The crystal's structure or ground state is in some doubt; see the notes after the results.", "structure": {"cell": {"a": 8.497, "c": 27.601}, "sites": [["Fe", "6a", 0, 0, 0], ["Tc", "18b", 0.0097, 0.3043, 0.0904], ["O", "18b", 0.0754, 0.218, 0.0414], ["O", "18b", 0.1915, 0.3936, 0.2913], ["O", "18b", 0.1748, 0.4206, 0.4029], ["O", "18b", 0.1993, 0.4511, 0.1252]], "relaxed_in": "r²SCAN", "starting_structure": "a calculated one from the Alexandria database"}, "values": {"mean_charges_e": {"Fe": 1.99, "Tc": 2.62, "O": -0.82}, "charges_of_unlike_sites_e": {"O1": -0.95, "O2": -0.72, "O3": -0.69, "O4": -0.94}, "mean_basin_volumes_Å3": {"Fe": 7.4, "Tc": 11.3, "O": 17.9}}, "ground_state": {"method": "r²SCAN", "program": "our DFT code", "energy_above_hull_meV_per_atom": 0, "magnetic_order": "antiferromagnetic"}, "notes_on_the_results": {"notes": ["The basins leave out 11% of the cell, where the density is under 0.001 electrons per bohr³.", "The remaining notes are on the crystal's structure and ground state.", "Without a U, the gap in r²SCAN of a compound with moments on an open d shell can be several times too narrow."]}, "run_times": {"this_property": ["Our DFT code, r²SCAN single point with Bader charges (32 atoms, 108 k-points, spin-polarised): 1.7 min on 16 vCPUs (Intel Xeon)."]}}